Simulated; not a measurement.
{"formula": "LaAlO3", "space_group": "R-3c", "property": "a dopant's or impurity's charge states, levels and formation energy", "of": {"defect": "Sr on Al's site"}, "series": ["Guests on Al's site in LaAlO3 (R-3c)", "Sr on Al's site in different crystals"], "results": {"r²SCAN": {"method": {"name": "r²SCAN supercell at one k-point, searched from several starting structures in PBEsol, corrected for its size, and set against HSE06's band edges, with the energies of the states that are stable or nearly so from a larger supercell of 200 atoms", "program": "VASP 6.6.1 for the supercells and the alignment of the band edges, and our DFT code for the host's permittivities, gap in HSE06 and competing phases, with our own scripts for the search, the relaxations and the size correction", "known_error": "As it's run here, 23 levels of single acceptors were 0.20 eV from measured ones on average, or 48% of their mean depth, and mostly too deep. It gave no value for 1 more, which may be the harder ones. The tests of the method as it's run here weren't blind: the calculation, and our rules for which values count, were refined after results on those cases had been seen, though nothing was fitted to them. With earlier builds and no larger supercell, a blind test missed our pass mark on 15 acceptors, whose depths were 0.20 eV from measured ones on average (75% of the mean depth), and mostly too large. Localised holes have come out as much as 0.8 eV too deep, which for Zn in Ga₂O₃ was 108% of the measured depth. Formation energies were checked only for 8 interstitial 3d metals in Si, and were 0.43 eV (16%) from measured ones on average, and mostly too low.", "formation_energies": "They are VASP's, all lowered by 0.05 eV, which is our DFT code's difference from it on single points at a charge of −1, each with its own elements. That is because VASP's PAW files here are lighter."}, "values": {"host_band_gap_in_HSE06_eV": 5.32, "stable_charges": [1, 0, -1], "transition_levels": [{"charges": "+1/0", "above_valence_band_eV": null, "below_conduction_band_eV": null}, {"charges": "0/-1", "rests_on": "the carrier's orbital in the distorted cell without it, which avoids self-interaction", "above_valence_band_eV": 1.21, "below_conduction_band_eV": 4.11, "kind": "hole localised at the defect"}], "formation_energy_with_fermi_level_at_valence_band_top_eV": {"+1": 5.12, "0": 5.99, "-1": 7.2}, "formation_energy_with_fermi_level_in_mid_gap_eV": 4.54, "growth_for_these_energies": {"favours_the_defect": "most", "chemical_potentials_from_elements_at_0_K_eV": {"Sr": -4.93, "Al": -7.22}, "in_equilibrium_with": ["O₂ gas at 1000 K and 1 bar", "solid SrLaAlO₄ from our own calculations", "solid La₂O₃ from the Materials Project"]}, "unpaired_electrons": {"+1": 0, "0": 1, "-1": 0}, "capture_of_a_carrier": {"charge_before": 0, "captures": "electron", "zero_phonon_line_eV": 4.11, "relaxation_energy_eV": 1.53, "mean_phonon_energy_meV": 62, "huang_rhys_factor": 24.9, "classical_barrier_to_nonradiative_capture_eV": 1.08, "emission_peak_if_radiative_eV": 2.57, "emission_width_at_300_K_eV": 0.79}, "further_charges_may_be_stable": true}, "bader_charges": {"method": "Bader's partition of r²SCAN's density in our DFT code, on VASP's structures and spins, in units of e. They are usually much smaller than formal charges.", "by_the_cell's_charge": {"+1": {"guest": 1.49, "atom_that_it_replaces": 2.6, "nearest_neighbours": [{"element": "O", "count": 6, "mean_charge": -1.39, "in_the_perfect_crystal": -1.58}]}, "−1": {"guest": 1.47, "atom_that_it_replaces": 2.6, "nearest_neighbours": [{"element": "O", "count": 6, "mean_charge": -1.5, "in_the_perfect_crystal": -1.58}]}}}, "second_code": {"method": "Our DFT code repeated the stable states in r²SCAN as single points on VASP's structures and spins, with its own PAW files and its own energies of the elements. It then searched each for a lower electronic state, with the spin free and the atoms held. The structures, the band edges, any change in a larger supercell and any hydrogen-like estimate are taken from the first calculation, so those aren't checked. For a localised carrier only the closed shell at its structure was repeated, since its energy is taken from that.", "levels_above_valence_band": {"(0/−1)": {"VASP_eV": 1.21, "dft_eV": 1.19, "difference_as_percent_of_the_gap": -0.5}}, "formation_energy_from_the_elements_in_mid_gap": {"VASP_eV": 6.89, "dft_eV": 6.84, "difference_as_percent": -0.7}, "search_by_charge": {"+1": "It found no state more than 0.05 eV lower.", "−1": "It found no state more than 0.05 eV lower."}}}, "HSE06": {"method": {"name": "HSE06 supercell at one k-point, with the atoms relaxed from where r²SCAN left them after a search in PBEsol, and corrected for its size, with r²SCAN's changes of energy in a larger supercell of 200 atoms", "program": "Our DFT code, after the semilocal runs in VASP 6.6.1, with our own scripts for the search, the relaxations and the size correction", "known_error": "As it's run here, 22 levels of single acceptors were 0.12 eV from measured ones on average, or 29% of their mean depth. It gave no value for 2 more, which may be the harder ones. The tests of the method as it's run here weren't blind: the calculation, and our rules for which values count, were refined after results on those cases had been seen, though nothing was fitted to them. It usually binds a localised hole less deeply than the study in r²SCAN does."}, "values": {"host_band_gap_eV": 5.48, "stable_charges": [1, -1], "transition_levels": [{"charges": "+1/-1", "above_valence_band_eV": 1.07, "below_conduction_band_eV": 4.41}], "further_charges_may_be_stable": true}}, "DD-RSH-CAM": {"method": {"name": "DD-RSH-CAM supercell at one k-point, with the atoms relaxed from where r²SCAN left them after a search in PBEsol, and corrected for its size, with r²SCAN's changes of energy in a larger supercell of 200 atoms", "program": "Our DFT code, after the semilocal runs in VASP 6.6.1, with our own scripts for the search, the relaxations and the size correction", "known_error": "As it's run here, 20 levels of single acceptors were 0.53 eV from measured ones on average, or 122% of their mean depth, and mostly too deep. We count that as a miss. It gave no value for 4 more, which may be the harder ones. The tests of the method as it's run here weren't blind: the calculation, and our rules for which values count, were refined after results on those cases had been seen, though nothing was fitted to them. Localised holes have come out over 1 eV too deep, which for Li in MgO is over 150% of the measured depth."}, "values": {"host_band_gap_eV": 6.42, "stable_charges": [1, -1], "transition_levels": [{"charges": "+1/-1", "above_valence_band_eV": 1.8, "below_conduction_band_eV": 4.62}], "further_charges_may_be_stable": true}}}, "formation_energy_from_the_elements_in_mid_gap": {"about": "The guest comes from its element at 0 K, and any atom that it replaces returns to its own, so no compound limits their chemical potentials. The Fermi level is in the middle of HSE06's gap, and each method has its own lowest charge there. The elements have r²SCAN's structures and magnetic orders in each method, but for weak moments and moves worth under 0.05 eV, and any change that r²SCAN found in a larger supercell is added in each. Unless it's noted otherwise, the r²SCAN and rev-vdW-DF2 values are VASP's, shifted by our DFT code's difference from it on single points in r²SCAN. The HSE06 value comes from the same code and supercells as its levels, with no dispersion forces. The rev-vdW-DF2 value comes from single points in VASP on r²SCAN's structures and spins, at each charge within 0.5 eV of the lowest in r²SCAN. HSE06's and rev-vdW-DF2's formation energies haven't been checked against measurements.", "r²SCAN": {"program": "VASP, shifted towards our DFT code", "charge": -1, "energy_eV": 6.84}, "HSE06": {"program": "our DFT code", "charge": -1, "energy_eV": 6.57, "by_charge_with_fermi_level_at_valence_band_top_eV": {"+1": 7.17, "−1": 9.31}}, "rev-vdW-DF2": {"program": "VASP, shifted towards our DFT code", "charge": -1, "energy_eV": 6.52}, "agreement": {"on_the_sign": "they agree", "spread_eV": 0.32, "spread_as_percent_of_the_mean_size": 5}}, "explaining_quantities": {"about": "These are for the first supercell, and the charges that came out stable, except those whose energy is only an estimate. Each functional relaxes from the last one's structure, and stops once it's predicted to gain under 8 meV more (16 in r²SCAN, after its first step), so distances may be a few hundredths of an Å off its own minimum, or still the last one's. One k-point can split bonds that should be equal, by as much as 6% for a soft centre in a narrow gap, and so a splitting of that size doesn't show a real distortion. A guest's move off its site may be false too. Orbitals are Kohn–Sham ones at the supercell's one k-point, which misses the band edges, and count from that functional's own valence-band top with no correction for the cell's charge, so they aren't transition levels. The nearest atoms needn't all be bonded.", "host_band_edges_on_r²SCAN's_structure_with_the_mean_potentials_aligned": {"r²SCAN": {"valence_band_top_eV": 0.0, "conduction_band_bottom_eV": 4.39}, "HSE06": {"valence_band_top_eV": -0.78, "conduction_band_bottom_eV": 4.54}}, "host_static_permittivity_in_r²SCAN_principal_values": [26.1, 26.1, 29.2], "r²SCAN": {"moments_and_shares": "within VASP's atomic spheres", "nearest_atoms_of_the_replaced_atom_Å": {"O": [1.9, 1.9, 1.9, 1.9, 1.9, 1.9]}, "by_charge": {"+1": {"nearest_atoms_Å": {"O": [2.22, 2.22, 2.24, 2.34, 2.49]}, "guest_off_its_site_Å": 0.51, "largest_move_of_a_host_atom_Å": 1.4, "the_cell's_moment_μB": 0, "highest_filled_orbital": {"eV": 0.01, "percent_on_the_guest": 2}, "lowest_empty_orbital": {"eV": 3.44, "percent_on_the_guest": 8}}, "0": {"nearest_atoms_Å": {"O": [2.18, 2.21, 2.21, 2.23, 2.26]}, "guest_off_its_site_Å": 0.19, "largest_move_of_a_host_atom_Å": 0.74, "percent_of_the_trapped_carrier_on_the_guest": 6}, "-1": {"nearest_atoms_Å": {"O": [2.21, 2.21]}, "guest_off_its_site_Å": 0.0, "largest_move_of_a_host_atom_Å": 0.49, "the_cell's_moment_μB": 0, "highest_filled_orbital": {"eV": 0.17, "percent_on_the_guest": 4}, "lowest_empty_orbital": {"eV": 4.91, "percent_on_the_guest": 0}}}}, "HSE06": {"moments_and_shares": "Hirshfeld's and Voronoi's, in our DFT code", "nearest_atoms_of_the_replaced_atom_Å": {"O": [1.9, 1.9, 1.91, 1.91, 1.91, 1.91]}, "by_charge": {"+1": {"nearest_atoms_Å": {"O": [2.21, 2.23, 2.36, 2.47]}, "guest_off_its_site_Å": 0.48, "largest_move_of_a_host_atom_Å": 1.42, "the_cell's_moment_μB": 0, "highest_filled_orbital": {"eV": 0.01, "percent_on_the_guest": 1}, "lowest_empty_orbital": {"eV": 5.48, "percent_on_the_guest": 6}}, "-1": {"nearest_atoms_Å": {"O": [2.19, 2.19, 2.21, 2.21]}, "guest_off_its_site_Å": 0.0, "largest_move_of_a_host_atom_Å": 0.49, "the_cell's_moment_μB": 0, "highest_filled_orbital": {"eV": 0.14, "percent_on_the_guest": 2}, "lowest_empty_orbital": {"eV": 6.02, "percent_on_the_guest": 0}}}}, "DD-RSH-CAM": {"moments_and_shares": "Hirshfeld's and Voronoi's, in our DFT code", "nearest_atoms_of_the_replaced_atom_Å": {"O": [1.9, 1.9, 1.9, 1.9, 1.91, 1.91]}, "by_charge": {"+1": {"nearest_atoms_Å": {"O": [2.21, 2.23, 2.38, 2.45]}, "guest_off_its_site_Å": 0.45, "largest_move_of_a_host_atom_Å": 1.41, "the_cell's_moment_μB": 0, "highest_filled_orbital": {"eV": 0.01, "percent_on_the_guest": 1}, "lowest_empty_orbital": {"eV": 6.75, "percent_on_the_guest": 4}}, "-1": {"nearest_atoms_Å": {"O": [2.21, 2.21]}, "guest_off_its_site_Å": 0.0, "largest_move_of_a_host_atom_Å": 0.49, "the_cell's_moment_μB": 0, "highest_filled_orbital": {"eV": 0.14, "percent_on_the_guest": 2}, "lowest_empty_orbital": {"eV": 7.07, "percent_on_the_guest": 0}}}}}, "structure": {"host": {"relaxed_in": "r²SCAN", "relaxed_by": "our DFT code", "cell": {"a": 5.369, "c": 13.111}, "sites": [["La", "6a", 0, 0, 0.25], ["Al", "6b", 0, 0, 0], ["O", "18e", 0.47, 0, 0.25]], "starting_structure": "a measured one from the Crystallography Open Database"}, "defect_in_r²SCAN": {"supercell_vectors_Å": [[-5.369, 3.1, 8.74], [-5.369, -3.1, -8.74], [0.0, -6.199, 8.74]], "the_16_nearest_atoms_from_the_guest_by_charge_Å": {"+1": [["O", -0.16, 1.69, 1.39], ["O", 1.21, -1.01, 1.56], ["O", -0.6, -2.04, -0.64], ["O", -2.06, 0.56, -0.71], ["O", 0.72, 1.28, -1.82], ["O", -1.62, -0.8, 1.71], ["La", 2.48, -1.89, -0.7], ["La", -0.51, -0.29, -3.17], ["La", 2.42, 1.45, 1.58], ["La", -0.42, 3.15, -0.65], ["O", 3.36, 0.44, -0.53], ["Al", 2.59, 1.42, -1.81], ["La", -3.01, -1.68, -0.71], ["La", -0.33, -3.19, 1.46], ["La", -2.95, 1.35, 1.43], ["La", -0.32, -0.14, 3.57]], "0": [["O", -0.04, 2.03, 0.78], ["O", 1.53, 0.57, -1.48], ["O", -0.19, -1.92, -1.07], ["O", 0.97, -1.12, 1.64], ["O", -1.92, -0.48, 1.03], ["O", -1.43, 0.8, -1.56], ["La", 2.59, 1.72, 0.98], ["La", -0.24, 0.08, 3.3], ["La", 2.6, -1.59, -1.3], ["La", -0.17, -3.19, 0.96], ["La", -2.78, -1.48, -1.2], ["La", -0.16, 3.17, -1.27], ["La", -0.11, 0.06, -3.42], ["La", -2.87, 1.62, 0.96], ["Al", 2.66, -1.54, 2.08], ["O", 3.61, -0.52, 0.84]], "-1": [["O", -0.09, -1.99, -0.93], ["O", 0.1, 2.0, 0.91], ["O", -1.26, 0.87, -1.58], ["O", 1.26, -0.88, 1.58], ["O", -1.79, -0.5, 1.2], ["O", 1.79, 0.5, -1.19], ["La", -2.67, -1.56, -1.09], ["La", 2.68, 1.56, 1.08], ["La", 0.02, 0.0, -3.34], ["La", -0.02, -0.01, 3.34], ["La", -0.03, 3.15, -1.14], ["La", 0.03, -3.15, 1.13], ["La", 2.73, -1.62, -1.12], ["La", -2.73, 1.62, 1.12], ["Al", -2.75, -1.57, 2.22], ["Al", 2.76, 1.56, -2.23]]}}}, "notes": {"on all the methods": ["Charges from +1 to −1 were calculated, in a supercell of 80 atoms whose images lie 10.7 Å apart. There, at one mean-value k-point, away from Γ, VASP relaxed 43 defect structures with PBEsol, and then, with r²SCAN, the best at each charge that the defect held. A relaxation stops, often at its first step in the second functional, once it is predicted to gain under 4 meV more in the first or 8 meV in the second (16 after its first step), and that gain is counted. One that runs out of steps may have up to 50 meV left. The size correction (after Kumagai and Oba) uses a static permittivity of 26 to 29 by axis. Of the structures in PBEsol, 24 began from random distortions, at charges of +1 and −1. Where PBEsol left other forms near the best there, the lowest few were relaxed in r²SCAN too. Last, two in PBEsol began from the best structure of a nearby charge. That stage, with its finds carried to nearby charges, lowered the first supercell's own state by 1.46 eV at +1. Since the first supercell's size can decide between close structures, two more of them, at charges of +1 and −1, were relaxed in r²SCAN in a larger one too. No clearly lower state came of that.", "Much of the conduction-band bottom lies on La, whose 4f levels r²SCAN misplaces, so the defect's levels are less sure than usual.", "The search didn't go past a charge of +1, at which two O are bonded to each other. Such a state can often take a further hole, so a higher charge may be stable.", "This Sr has no valence electron left to give once the defect's charge is −1, so at +1 the further holes are on the host's atoms.", "Only the nearest neighbours are listed, so longer bonds may be left out.", "Every value leaves out spin–orbit coupling, which in r²SCAN hardly changes the host's gap.", "The host was relaxed with its symmetry kept. On a coarser k-mesh that both codes took, VASP's gap with the supercell's PAW files differs from our DFT code's in HSE06 by +0.005 eV (+0.1%), and in DD-RSH-CAM by +0.012 eV (+0.2%).", "DD-RSH-CAM's share of exact exchange comes from the electronic permittivity in r²SCAN, and wasn't made self-consistent. Fitted to the screening in the random-phase approximation on r²SCAN's bands, its inverse range is 1.53 Å⁻¹.", "The search can still miss a lower structure. In 91 settled defects of a random sample, twelve further random starting structures at each charge that they held lowered the least energy at some Fermi level by over 0.1 eV in 11, in r²SCAN's first supercell. The median of those falls was 0.4 eV (17% of the gap), and the largest 1.9 eV. Counting unstable charges too, 27 of 424 states fell by over 0.1 eV. This record's values include no such further random structures.", "To scale any error here, 0.1 eV is 1.9% of this crystal's gap in HSE06. The tests and other runs of ours that the methods' notes cite mostly used earlier builds of the programs."], "on r²SCAN": ["Aligned by the mean electrostatic potential, HSE06's valence-band top lies 0.78 eV below r²SCAN's, and its conduction-band bottom 0.14 eV above r²SCAN's, whose gap is 4.39 eV with the supercell's settings. Unless it is said below, a deep level stays put while those edges move, so its depth changes by that edge's shift.", "With r²SCAN, VASP also relaxed the states that are stable or nearly so in a larger supercell, of 200 atoms whose images lie 14.2 Å apart, and corrected them likewise. That changed their energies by +0.05 eV at +1, −0.05 eV at 0 with the hole trapped and −0.11 eV at −1. The results include those changes, while the structures and the relaxation that follows a capture are the first cell's. Any other charge takes the change of the nearest one that was repeated without a trapped carrier. Counting from the valence-band top, the first cell alone gave (+1/0) unsettled at 0.97 eV; (0/−1) at 1.27 eV. A still larger cell might move the formation energy by up to as much again, either way.", "The level (+1/0) isn't settled, since if the localised hole comes out too deep, it comes out too near the valence band. The crossing (+1/−1) doesn't depend on that, and lies 1.04 eV above the valence-band top. At the level (0/−1) the hole is localised on a pair of O that were 2.52 Å apart. Its energy is taken from the orbital that it empties, in the distorted cell with that orbital filled, since r²SCAN would spread it out, and moves with the valence-band top from r²SCAN to HSE06.", "At a charge of −1, it has 6 O at 2.20 Å, where Al had 6 O at 1.90 Å. At a charge of +1, it has 6 O at 2.20 to 2.49 Å, where Al had 6 O at 1.90 Å, and lies 0.5 Å off the site, and one O atom has moved 1.4 Å away from the defect's site, and two O have formed a bond of 1.49 Å. At a charge of 0 the defect has the localised hole. It is shared by two O, which close from 2.52 to 2.14 Å and hold 40% and 37% of its orbital.", "At a charge of 0 the defect can capture an electron from the conduction-band bottom, which frees 4.11 eV. The atoms then move, by 4.3 amu^½ Å in mass-weighted distance, and give 1.53 eV to phonons, so the emission peaks at 2.57 eV. Of that relaxation, 0.38 eV is the correction for the cell's size, mostly for the ions' polarisation beyond it. The motion and its forces are only those within the cell. By the forces that set off that motion, the phonons' mean energy is 62 meV, and so the Huang–Rhys factor is 25. That makes the band 0.72 eV wide at half its height in the cold, and 0.79 eV at 300 K. The two states' parabolas cross 1.1 eV up, which is the classical barrier to capture without light. Any error in HSE06's gap passes into these energies. Stiff modes rule the phonons' mean energy, so the Huang–Rhys factor is a lower bound. In our tests of an earlier version of this method in GaN, emission peaks were 0.15 to 0.9 eV too low, or 4 to 26% of its gap.", "By this method a hole also traps itself in the perfect crystal, by 0.36 eV, so no more than the rest of its depth binds it to the defect.", "These numbers aren't settled, and are only for information. Counted from the valence-band top, the runs put the level (+1/0) at 0.86 eV.", "O₂ is taken as no richer than at 1000 K and 1 bar, and all else is at 0 K.", "The supercell's shape and volume were held, and the strain around this Sr reaches its images, so the formation energies may be too high or too low.", "The charge 0 is stable by only 0.17 eV, which is within this method's error, so it may not be stable at all. HSE06 often makes so wide a gap too narrow, by a few tenths of an eV or, in the widest, by over 2 eV, so levels may lie further from one edge or both than is given, and one just inside the true gap may be missed. The edges' error also passes into the formation energies of charged states, and of those with a shallow or localised carrier.", "The chemical potentials rest on energies at 0 K in r²SCAN, by our DFT code, of the elements, the host and any competing phases, each relaxed within its symmetry and searched for lower magnetic states in small cells. Those phases were picked from lists of known and predicted crystals by earlier calculations and learned potentials' estimates, so one may have been missed. Unmeasured cells that seem to be only the host with a little of the guest weren't counted.", "The potentials depend on a compound of which our lists have no measured structure. If it isn't really so stable, the defect would usually cost less.", "Between the charges +1 and −1 this Sr's Bader charge changes by only 0.02 e, so the carriers that make that difference probably lie mostly on the host's atoms."], "on HSE06": ["Our DFT code then relaxed the perfect cell and four of the defect's structures in HSE06, on the same lattice. The perfect cell's atoms moved by up to 0.03 Å, which gained 0.03 eV, and the defect's structures were given the same moves beforehand. The valence-band top and the gap of 5.48 eV are HSE06's by our DFT code for the crystal's own cell, whose atoms were relaxed likewise, but on a k-mesh and with its symmetry kept. That widened the gap by 0.16 eV.", "At each structure's end our DFT code searched for a lower electronic state, with the net spin free. The atoms were held in that search, so it can miss a state that is lower only once they have moved. For the states that count it found none more than 0.03 eV lower.", "With r²SCAN, VASP also relaxed the states that are stable or nearly so in a larger supercell, of 200 atoms whose images lie 14.2 Å apart, and corrected them likewise. That changed their energies by +0.05 eV at +1, −0.05 eV at 0 and −0.11 eV at −1. HSE06 wasn't run in that cell, and its energies at those charges are given the same changes. Any other charge takes the change of the nearest one that was repeated without a trapped carrier. Where its own hole is spread and not trapped, that state takes the change of the one without it.", "As the Fermi level rises through the gap, the defect's charge goes from +1 to −1. (+1/−1) lies 1.07 eV above the valence-band top and 4.41 eV below the conduction-band bottom. It takes more than one electron at once (negative U), and there the charge 0 lies 0.18 eV higher.", "Counting from the valence-band top, the study from r²SCAN's energies, in HSE06's gap of 5.32 eV on r²SCAN's structure, has (+1/0) unsettled at 0.86 eV; (0/−1) at 1.21 eV. That study's energy at a charge of 0 isn't plain r²SCAN's, whose self-interaction tends to spread a carrier. The trapped hole's energy is taken from its orbital, as calculated in the same structure without that carrier.", "At a charge of −1, it has 6 O at 2.20 Å, where Al had 6 O at 1.91 Å. At a charge of +1, it has 6 O at 2.20 to 2.47 Å, where Al had 6 O at 1.91 Å, and lies 0.5 Å off the site, and one O atom has moved 1.4 Å away from the defect's site, and two O have formed a bond of 1.44 Å.", "The defect's own relaxation in HSE06 gained 0.06 eV at +1, 0.03 eV at 0 and 0.02 eV at −1. With self-interaction taken out, the study in r²SCAN traps a hole 1.21 eV from the valence-band top, at a charge of 0. Methods can differ by half an eV or more on such a carrier, even on one structure.", "The following capture's numbers are only for information, and aren't settled, since one of its two states isn't counted as stable. At a charge of 0 the defect can capture an electron from the conduction-band bottom, which frees 4.59 eV. The atoms then move, by 4.5 amu^½ Å in mass-weighted distance, and give 1.71 eV to phonons, so the emission peaks at 2.89 eV. Of that relaxation, 0.34 eV is the correction for the cell's size, mostly for the ions' polarisation beyond it. The motion and its forces are only those within the cell. By the forces that set off that motion, the phonons' mean energy is 66 meV, and so the Huang–Rhys factor is 26. That makes the band 0.79 eV wide at half its height in the cold, and 0.86 eV at 300 K. The two states' parabolas cross 1.2 eV up, which is the classical barrier to capture without light. Any error in HSE06's gap passes into these energies. This capture is at the level (0/−1), 0.89 eV above the valence-band top and 4.59 eV below the conduction-band bottom. That isn't among the levels above, since the state at a charge of 0 misses being stable by 0.18 eV where it comes nearest. In that state, with one unpaired electron and 85% of the atoms' spin on two O, it has 6 O at 2.18 to 2.26 Å, where Al had 6 O at 1.91 Å, and one O atom has moved 0.8 Å away from the defect's site.", "HSE06 often makes so wide a gap too narrow, by a few tenths of an eV or, in the widest, by over 2 eV, so levels may lie further from one edge or both than is given, and one just inside the true gap may be missed."], "on DD-RSH-CAM": ["Our DFT code then relaxed the perfect cell and four of the defect's structures in DD-RSH-CAM, on the same lattice. The perfect cell's atoms moved by up to 0.02 Å, which gained 0.02 eV, and the defect's structures were given the same moves beforehand. The valence-band top and the gap of 6.42 eV are DD-RSH-CAM's by our DFT code for the crystal's own cell, whose atoms were relaxed likewise, but on a k-mesh and with its symmetry kept. That widened the gap by 0.10 eV. DD-RSH-CAM's share of exact exchange falls from 100% at short range to 23% at long range, which is the inverse of the crystal's electronic permittivity, and is half way between at 0.3 Å.", "At each structure's end our DFT code searched for a lower electronic state, with the net spin free. The atoms were held in that search, so it can miss a state that is lower only once they have moved. For the states that count it found none more than 0.03 eV lower.", "With r²SCAN, VASP also relaxed the states that are stable or nearly so in a larger supercell, of 200 atoms whose images lie 14.2 Å apart, and corrected them likewise. That changed their energies by +0.05 eV at +1, −0.05 eV at 0 and −0.11 eV at −1. DD-RSH-CAM wasn't run in that cell, and its energies at those charges are given the same changes. Any other charge takes the change of the nearest one that was repeated without a trapped carrier. Where its own hole is spread and not trapped, that state takes the change of the one without it.", "As the Fermi level rises through the gap, the defect's charge goes from +1 to −1. (+1/−1) lies 1.80 eV above the valence-band top and 4.62 eV below the conduction-band bottom. It takes more than one electron at once (negative U), and there the charge 0 lies 0.14 eV higher.", "Counting from the valence-band top, the study from r²SCAN's energies, in HSE06's gap of 5.3 eV, has (+1/0) unsettled at 0.86 eV; (0/−1) at 1.21 eV. That puts (0/−1) 4.11 eV below HSE06's conduction-band bottom. That study's energy at a charge of 0 isn't plain r²SCAN's, whose self-interaction tends to spread a carrier. The trapped hole's energy is taken from its orbital, as calculated in the same structure without that carrier.", "At a charge of −1, it has 6 O at 2.20 Å, where Al had 6 O at 1.90 Å. At a charge of +1, it has 6 O at 2.20 to 2.45 Å, where Al had 6 O at 1.90 Å, and lies 0.5 Å off the site, and one O atom has moved 1.4 Å away from the defect's site, and two O have formed a bond of 1.43 Å.", "The defect's own relaxation in DD-RSH-CAM gained 0.09 eV at +1, 0.05 eV at 0 and 0.03 eV at −1. With self-interaction taken out, the study in r²SCAN traps a hole 1.21 eV from the valence-band top, at a charge of 0. Methods can differ by half an eV or more on such a carrier, even on one structure.", "The following capture's numbers are only for information, and aren't settled, since one of its two states isn't counted as stable. At a charge of 0 the defect can capture an electron from the conduction-band bottom, which frees 4.76 eV. The atoms then move, by 4.5 amu^½ Å in mass-weighted distance, and give 1.87 eV to phonons, so the emission peaks at 2.89 eV. Of that relaxation, 0.33 eV is the correction for the cell's size, mostly for the ions' polarisation beyond it. The motion and its forces are only those within the cell. By the forces that set off that motion, the phonons' mean energy is 69 meV, and so the Huang–Rhys factor is 27. That makes the band 0.85 eV wide at half its height in the cold, and 0.91 eV at 300 K. The two states' parabolas cross 1.1 eV up, which is the classical barrier to capture without light. Any error in DD-RSH-CAM's gap passes into these energies. This capture is at the level (0/−1), 1.66 eV above the valence-band top and 4.76 eV below the conduction-band bottom. That isn't among the levels above, since the state at a charge of 0 misses being stable by 0.14 eV where it comes nearest. In that state, with one unpaired electron and 88% of the atoms' spin on two O, it has 6 O at 2.18 to 2.26 Å, where Al had 6 O at 1.90 Å, and one O atom has moved 0.8 Å away from the defect's site.", "In our tests on oxides of Zn, Cd or main-group metals, DD-RSH-CAM's gap was usually wider than the measured one, in nine of them by 0.7 eV on average. So this gap may be too wide, and levels may lie nearer one edge or both than is given."]}, "run_times": ["HSE06 single point, with a search for lower states, in our DFT code, 2 runs (80 atoms): 127 to 240 s each on 8 vCPUs (AMD EPYC).", "HSE06 relaxation, with a search for lower states, in our DFT code, 5 runs (80 atoms): 300 to 1,568 s each on 8 vCPUs (AMD EPYC).", "HSE06 band edges of the host in our DFT code (10 atoms): 9 s on 16 vCPUs (AMD EPYC).", "HSE06 relaxation of the host's own cell in our DFT code (10 atoms): 35 s on 8 vCPUs (Intel Xeon).", "HSE06 band edges of the host in our DFT code (10 atoms): 36 s on 8 vCPUs (Intel Xeon).", "DD-RSH-CAM single point, with a search for lower states, in our DFT code, 2 runs (80 atoms): 162 to 349 s each on 8 vCPUs (AMD EPYC).", "DD-RSH-CAM relaxation, with a search for lower states, in our DFT code, 5 runs (80 atoms): 354 to 2,286 s each on 8 vCPUs (AMD EPYC).", "DD-RSH-CAM band edges of the host in our DFT code (10 atoms): 19 s on 16 vCPUs (AMD EPYC).", "DD-RSH-CAM relaxation of the host's own cell in our DFT code (10 atoms): 54 s on 8 vCPUs (Intel Xeon).", "DD-RSH-CAM band edges of the host in our DFT code (10 atoms): 38 s on 8 vCPUs (AMD EPYC).", "HSE06 single point of a reference in our DFT code, 2 runs (1 atoms): 11 to 17 s each on 8 vCPUs (AMD EPYC).", "r²SCAN single point, with a search for lower states, in our DFT code, 4 runs (80 atoms): 42 to 60 s each on 8 vCPUs (AMD EPYC).", "r²SCAN single point of a reference in our DFT code, 2 runs (1 atoms): 3 s each on 8 vCPUs (AMD EPYC)."]}